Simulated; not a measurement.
{"formula": "Hf2TiIrAu2Al3", "space_group": "Amm2", "property": "relaxed structure and formation energy", "method": {"name": "r²SCAN", "program": "our DFT code", "known_error": "On alloys and other crystals with few anions or none in our tests, it missed measured formation enthalpies by 0.05 eV per atom and volumes by 1.5% on average. Its competing phases and elements may have used any of our builds. Put on one zero, their energies agreed within 0.13 meV per atom in nine of ten, but about one magnetic run in fifty ended in another state."}, "notes": ["A learned potential took the relaxation's first steps, and DFT finished it. No distortion of lower symmetry was looked for, except any that an order of spins or orbitals brings, so the crystal may be unstable against one.", "The values with spin–orbit coupling rest on a further run, with no atom moved. All the others leave it out. In our tests on six compounds, our DFT code and VASP differed by 0.01 eV per atom on average in the coupling's effect on the formation energy.", "The hull is built from a list of measured and predicted phases of these elements, in the same method. Most of those were relaxed by a learned potential and then loosely by DFT, which in a few left the potential's cell as it was.", "In our tests the cohesive energies of 22 transition metals missed by 0.4 eV per atom on average, and a compound carries its elements' errors in proportion.", "The states at the Fermi level are averaged over about 0.1 eV.", "A label such as Al1 counts that element's sites, in the structure's order.", "Our list of phases has no other structure of this formula, so none was compared."], "structure": {"cell": {"a": 4.076, "b": 11.442, "c": 6.685}, "sites": [["Hf", "4d", 0, 0.2046, 0], ["Ti", "2a", 0, 0, 0.3908], ["Ir", "2a", 0, 0, 0.7851], ["Au", "4e", 0.5, 0.163, 0.2954], ["Al", "2b", 0.5, 0, 0.0337], ["Al", "4e", 0.5, 0.1209, 0.6714]], "relaxed_in": "r²SCAN", "before_relaxation": {"source": "a calculated one from the Open Quantum Materials Database", "space_group": "Amm2", "cell": {"a": 4.091, "b": 11.527, "c": 6.723}, "sites": [["Hf", "4d", 0, 0.2037, 0], ["Ti", "2a", 0, 0, 0.3935], ["Ir", "2a", 0, 0, 0.7867], ["Au", "4e", 0.5, 0.1634, 0.296], ["Al", "2b", 0.5, 0, 0.0352], ["Al", "4e", 0.5, 0.1209, 0.6712]]}}, "values": {"formation_energy_eV_per_atom": -0.766, "energy_above_hull_meV_per_atom": 11, "cohesive_energy_eV_per_atom": 5.45, "band_gap_eV": 0.0, "states_at_fermi_level_per_eV_per_atom": 0.49, "unenhanced_sommerfeld_coefficient_mJ_per_K2_per_mol_of_atoms": 1.14, "density_g_per_cm3": 11.42, "volume_Å3_per_atom": 17.32, "magnetic_order": "none", "formation_energy_with_spin_orbit_eV_per_atom": -0.8, "band_gap_with_spin_orbit_eV": 0.0, "states_at_fermi_level_with_spin_orbit_per_eV_per_atom": 0.49, "dimensions_of_bonding": 3, "is_polar": true, "nearest_neighbours_Å": {"Au–Al": 2.56, "Ir–Al": 2.58, "Ti–Ir": 2.64, "Hf–Ir": 2.75}, "neighbours": {"Hf": "1 Ir at 2.75 Å, 4 Au at 2.88 Å, 6 Al (2 at 3.07, 2 at 3.11 and 2 at 3.15 Å), 2 Ti at 3.46 and 3.51 Å and 2 Hf at 3.50 Å", "Ti": "1 Ir at 2.64 Å, 4 Au at 2.84 Å, 6 Al (4 at 3.10 and 2 at 3.14 Å) and 4 Hf (2 at 3.46 and 2 at 3.51 Å)", "Ir": "6 Al (4 at 2.58 and 2 at 2.63 Å), 1 Ti at 2.64 Å and 2 Hf at 2.75 Å", "Au": "3 Al (2 at 2.56 and 1 at 2.61 Å), 2 Ti at 2.84 Å and 4 Hf at 2.88 Å", "Al1": "2 Au at 2.56 Å, 2 Ir at 2.63 Å, 2 Al at 2.79 Å, 4 Hf at 3.11 Å and 2 Ti at 3.14 Å", "Al2": "2 Au at 2.56 and 2.61 Å, 2 Ir at 2.58 Å, 2 Al at 2.77 and 2.79 Å, 4 Hf (2 at 3.07 and 2 at 3.15 Å) and 2 Ti at 3.10 Å"}, "shortest_distances_of_other_pairs_Å": {"Au–Au": 3.73}, "lowest_mixture_of_other_formulas": [{"formula": "Hf3IrAu2Al3", "space_group": "P-62m", "share_of_atoms": 0.622, "formation_energy_eV_per_atom": -0.813, "structure_is_from": "OQMD"}, {"formula": "TiAuAl", "space_group": "P6_3/mmc", "share_of_atoms": 0.163, "formation_energy_eV_per_atom": -0.555, "structure_is_from": "the Materials Project"}, {"formula": "Ti8Ir7Al15", "space_group": "Imm2", "share_of_atoms": 0.102, "formation_energy_eV_per_atom": -0.896, "structure_is_by_analogy": true}, {"formula": "Ti13Ir8Al9", "space_group": "R3m", "share_of_atoms": 0.068, "formation_energy_eV_per_atom": -0.921, "structure_is_by_analogy": true}, {"formula": "HfAu2", "space_group": "I4/mmm", "share_of_atoms": 0.044, "formation_energy_eV_per_atom": -0.596, "structure_is_from": "the Materials Project"}], "energy_above_that_mixture_meV_per_atom": 11}, "notes_on_the_results": {"notes": ["The formation energy is relative to hcp Hf, ω-Ti (lower in r²SCAN than its usual form), fcc Ir, fcc Au and fcc Al.", "No lower state came from starting with parallel or opposed spins."]}, "run_times": {"relaxation_and_ground_state": ["The learned potential PET-MAD, first guess at the structure, which DFT may not use (9 atoms): 14 s on 4 vCPUs (AMD EPYC).", "Our DFT code, r²SCAN single point, 9 runs (9 atoms): from 12 s (224 k-points, light settings) to 27 s (576 k-points) on 4 vCPUs (AMD EPYC), summing to 3.0 min.", "Our DFT code, r²SCAN single point, 5 runs (18 atoms, spin-polarised, light settings): from 19 s (128 k-points) to 35 s (162 k-points) on 16 vCPUs (AMD EPYC), summing to 2.0 min.", "Our DFT code, r²SCAN relaxation (9 atoms, 240 k-points, 5 steps): 16 s on 16 vCPUs (AMD EPYC).", "Our DFT code, r²SCAN single point with band energies (9 atoms, 288 k-points, bands at 246 k-points): 17 s on 16 vCPUs (AMD EPYC).", "Our DFT code, r²SCAN single point with density of states (9 atoms, 147 k-points, 1,176-point k-mesh for the density of states): 14 s on 16 vCPUs (AMD EPYC).", "Our DFT code, r²SCAN+SOC single point with density of states (9 atoms, 147 k-points, 1,176-point k-mesh for the density of states): 44 s on 16 vCPUs (AMD EPYC).", "Together these used 69 vCPU-minutes."]}}